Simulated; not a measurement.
{"formula": "U2Am3O10", "space_group": "C2/m", "property": "electric field gradients and quadrupole couplings", "method": {"name": "r²SCAN+U (U = 1 eV on uranium)", "program": "dft", "known_error": "In our tests on 74 crystals, none a known magnet or with a U, 83 quadrupole couplings lay typically 10% from the measured ones, but small ones can be far off, and in four salts with nearly degenerate d orbitals Fe's Mössbauer splittings were mostly 1.6 to 3 times too large."}, "notes": ["The gradients are for atoms at rest. Vzz is the tensor's principal value of largest size. A coupling is the size of eQVzz/h, for the isotope's tabulated quadrupole moment Q (Stone, IAEA, INDC(NDS)-0833, 2021). A site's number counts its element's sites in the structure's order.", "Spin–orbit coupling is left out, which can move the gradients at and beside U and Am. In our tests it moved some heavy elements' by next to nothing, and Bi's in Bi₂Se₃ by over half.", "The gradients are those of the magnetic state, whose order, uneven filling of the orbitals or slight distortion can give a site a gradient or an asymmetry that the structure's symmetry forbids. Where it makes a site's atoms differ, the largest is given. An NQR line leaves out the hyperfine field of that order, which would split it.", "The remaining notes are on the crystal's structure and ground state.", "Nearly all the compounds of Am from which the hull is built are copies of like elements' compounds, so a missing competing phase is likelier than usual.", "A partly filled 5f shell has several states in r²SCAN, and a calculation can end in one that is up to 0.1 eV per atom above the lowest, with another gap and another ranking of the magnetic orders. In our tests against measurement, r²SCAN bound trivalent americium too weakly, by about 0.8 eV for each Am atom, and tetravalent by 0.4. So it can make americium divalent where it really isn't.", "The ground state's moments on uranium and americium are the spins alone, without the orbital moments that spin–orbit coupling brings. The real moments on uranium and americium, and their order, may be quite different, or they may vanish.", "r²SCAN+U can choose the wrong magnetic order, or give one to a crystal that really has none."], "caution": "Some of these results are doubtful; see the notes after them.", "values": {"sites": {"U": {"Vzz_1e21_V_per_m2": null}, "Am1": {"Vzz_1e21_V_per_m2": null}, "Am2": {"Vzz_1e21_V_per_m2": null}, "O1": {"Vzz_1e21_V_per_m2": -0.33, "asymmetry": 0.21, "Vzz_axis": "at 82° to its shortest bond (to U)", "isotope": "17O", "quadrupole_coupling_size_MHz": 0.204, "highest_NQR_line_MHz": 0.061}, "O2": {"Vzz_1e21_V_per_m2": -1.03, "asymmetry": 0.87, "Vzz_axis": "at 85° to its shortest bond (to U)", "isotope": "17O", "quadrupole_coupling_size_MHz": 0.638, "highest_NQR_line_MHz": 0.172}, "O3": {"Vzz_1e21_V_per_m2": -1.13, "asymmetry": 0.72, "Vzz_axis": "at 82° to its shortest bond (to U)", "isotope": "17O", "quadrupole_coupling_size_MHz": 0.699, "highest_NQR_line_MHz": 0.193}}}, "structure": {"cell": {"a": 11.914, "b": 5.408, "c": 8.463, "beta": 133.2}, "sites": [["U", "4i", 0.1979, 0, 0.7969], ["Am", "2a", 0, 0, 0], ["Am", "4i", 0.3993, 0, 0.5971], ["O", "4h", 0, 0.2346, 0.5], ["O", "8j", 0.1046, 0.249, 0.8931], ["O", "8j", 0.2042, 0.2574, 0.2911]], "relaxed_in": "r²SCAN+U (U = 1 eV on uranium)", "starting_structure": "a guess, made by putting other elements into another crystal's structure, with its cell estimated from like compounds, by learned potentials and a fit to DFT's volumes"}, "ground_state": {"method": "r²SCAN+U", "program": "dft", "energy_above_hull_meV_per_atom": 8, "magnetic_order": "ferromagnetic"}, "notes_on_the_results": {"notes": ["In 10²¹ V/m², Vzz comes out as +23.0 (asymmetry 0.10) at U, −9.39 (asymmetry 0.90) at Am1 and +5.4 (asymmetry 0.17) at Am2. That isn't given as a value, since the f shell may be partly filled, and this calculation can't be relied on for which of its orbitals are filled.", "By Löwdin's projections, O1's p orbital along the axis of Vzz holds 1.62 electrons, and the two across it 1.59 each on average; O2's p orbital along the axis of Vzz holds 1.62 electrons, and the two across it 1.58 each on average; O3's p orbital along the axis of Vzz holds 1.63 electrons, and the two across it 1.59 each on average. These counts move charge from anions to cations, so they compare only between sites with like neighbours, and to about 0.03 electron. In our tests an imbalance of under 0.2 electron followed the gradient poorly.", "Where the asymmetry is near 1, Vzz's sign and axis say little.", "The remaining notes are on the crystal's structure and ground state.", "The electrons with a U may settle in several states, and this is the lowest that a search found in this cell.", "r²SCAN puts the filled 5f levels of americium too high and the empty ones too low, which can close a gap, and then makes its magnetic order unreliable. Such salts are usually insulators, so the real crystal may well have a gap."]}, "run_times": {"this_property": ["r²SCAN+U single point with electric field gradients, 2 runs (15 atoms, spin-polarised): 2.4 min (486 k-points) and 4.5 min (1,008 k-points) on 16 vCPUs (Intel Xeon).", "r²SCAN+U single point (15 atoms, 576 k-points, spin-polarised): 2.9 min on 16 vCPUs (Intel Xeon).", "Together these used 2.6 vCPU-hours."]}}